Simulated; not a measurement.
{"formula": "FeRu4Ir7", "space_group": "P-1", "property": "altermagnetism and spin splitting", "method": {"name": "r²SCAN", "program": "dft", "known_error": "Its classing of a given order agreed with a second analysis for all 137 antiferromagnets in our tests, so it is as sure as the calculated order and structure."}, "notes": ["The values leave out spin–orbit coupling.", "The remaining notes are on the crystal's structure and ground state.", "r²SCAN puts the magnetic metals Cr, Fe and Co too low in energy beside many of their compounds, so one that has been made can seem unstable, most of all where that element is among its competing phases.", "r²SCAN can give a metal moments that are too large, or that the real one lacks, and can choose the wrong order."], "structure": {"cell": {"a": 4.662, "b": 5.39, "c": 7.129, "alpha": 100.84, "beta": 109.01, "gamma": 90.07}, "sites": [["Fe", "1a", 0, 0, 0], ["Ru", "2i", -0.0009, 0.8334, 0.3344], ["Ru", "2i", 0.5004, 0.4166, 0.6665], ["Ir", "1c", 0, 0.5, 0], ["Ir", "2i", 0.0024, 0.3332, 0.3368], ["Ir", "2i", 0.4967, 0.2499, 0.999], ["Ir", "2i", 0.5006, 0.0828, 0.3342]], "relaxed_in": "r²SCAN", "starting_structure": "a calculated one from the Alexandria database"}, "values": {"is_altermagnet": false, "largest_spin_moment_within_a_sphere_μB": 3.15}, "ground_state": {"method": "r²SCAN", "program": "dft", "energy_above_hull_meV_per_atom": 36, "magnetic_order": "antiferromagnetic"}, "notes_on_the_results": {"notes": ["In the calculated order, spins are parallel out to 4.66 Å, and opposed in all of the Fe–Fe pairs at 5.39 Å and in all at 7.13 Å. The real crystal's pattern can be another.", "It isn't an altermagnet, since a translation takes one spin's atoms to the other's, which makes the two spins' bands the same at every k-point. None of the orders that were searched is one."]}}